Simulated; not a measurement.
{"formula": "RbKZn2AsP", "space_group": "P3m1", "property": "orbital make-up of the electronic states", "method": {"name": "r²SCAN+rVV10, with Löwdin's projections of the states", "program": "our DFT code", "known_error": "In our tests on 61 crystals, our DFT code and VASP agreed within 0.05 eV on a centre and 1 point on a share nine times in ten, but another choice of orbitals often changes a share by 10 to 60% of itself, and typically moves a centre by 0.1 eV, or by 0.3 for an early metal's d and 0.7 for a metal's p."}, "notes": ["Our DFT code projects the states on free atoms' orbitals, made orthogonal by Löwdin's method, and our own script averages over energy, so counts and shares are approximate.", "A shell's centre is the mean energy of the middle 80% of its filled states, over all its element's atoms, and its marks are the means around their 10% and 90% points. Its count includes its share of the bonds, so a formally empty shell has one too.", "In our tests against measurement (in arXiv:1505.05245 and arXiv:2007.11150), r²SCAN put the d states of Zn and Cd 1.6 to 3.2 eV too high.", "Energies are from the valence-band top, and states are counted down to −17 eV. A shell may have gaps between its marks, so its centre is a mean and needn't be a level. Weight in a distant band can pull a mark far out, and the centre too.", "The shares of the highest filled and the lowest empty state are means over any states that are degenerate with them. Those within 0.3 eV can differ, since a flatter band nearby can outweigh that state.", "These states are calculated without spin–orbit coupling, which would split Rb 4p."], "caution": "Some of these results are doubtful; see the notes after them.", "structure": {"cell": {"a": 4.135, "c": 10.421}, "sites": [["Rb", "1a", 0, 0, 0], ["K", "1a", 0, 0, 0.4942], ["Zn", "1b", "1/3", "2/3", 0.2565], ["Zn", "1c", "2/3", "1/3", 0.7376], ["As", "1b", "1/3", "2/3", 0.7385], ["P", "1c", "2/3", "1/3", 0.2559]], "relaxed_in": "r²SCAN+rVV10", "starting_structure": "a calculated one from the Open Quantum Materials Database"}, "values": {"filled_shells": {"Rb 4p": {"electrons_per_atom": 6.0, "centre_eV": -12.12, "lower_mark_eV": -12.4, "upper_mark_eV": -11.7}, "K 3p": {"electrons_per_atom": 6.0, "centre_eV": -14.55, "lower_mark_eV": -14.7, "upper_mark_eV": -14.5}, "Zn 3d": {"electrons_per_atom": 10.0, "centre_eV": -7.23, "lower_mark_eV": -7.4, "upper_mark_eV": -6.9}, "As 4s": {"electrons_per_atom": 1.8, "centre_eV": -10.56, "lower_mark_eV": -11.4, "upper_mark_eV": -6.5}, "As 4p": {"electrons_per_atom": 4.7, "centre_eV": -2.17, "lower_mark_eV": -5.3, "upper_mark_eV": -0.9}, "P 3p": {"electrons_per_atom": 4.7, "centre_eV": -2.25, "lower_mark_eV": -5.2, "upper_mark_eV": -1.1}}, "shares_within_0.3_eV_of_the_valence_band_top_percent": {"As 4p": 82, "Zn 3d": 5, "P 3p": 5, "the rest": 8}, "shares_within_0.3_eV_of_the_conduction_band_bottom_percent": {"As 4s": 4, "As 4p": 2, "P 3p": 2, "the rest": 92}, "shares_of_the_highest_filled_state_percent": {"As 4p": 84, "Zn 3d": 6, "P 3p": 3, "the rest": 7}, "shares_of_the_lowest_empty_state_percent": {"As 4s": 18, "Zn 3d": 1, "the rest": 81}}, "ground_state": {"method": "r²SCAN+rVV10", "program": "our DFT code", "energy_above_hull_meV_per_atom": 9, "magnetic_order": "none"}, "notes_on_the_results": {"notes": ["The highest energy at which Rb 4p holds most of the states is −11.87 eV, and the next band begins 0.40 eV above that. The highest energy at which K 3p holds most of the states is −14.47 eV, and the next band begins 2.00 eV above that.", "The rest of the states lies in shells that aren't named, such as most elements' outer s, or in no orbital, as between the atoms. At the conduction-band bottom it is so large that the named shells are a poor description. Most metals' empty p shells aren't projected on, so their neighbours' counts and shares take in part of that weight.", "The remaining notes are on the crystal's structure and ground state.", "At its size, the gap in r²SCAN+rVV10 is typically 20 to 40% too narrow, by our tests, and can be under half the real one."]}, "run_times": {"this_property": ["Our DFT code, r²SCAN+rVV10 single point with density of states (6 atoms, 192 k-points, 1,536-point k-mesh for the density of states): 22 s on 16 vCPUs (Intel Xeon)."]}}